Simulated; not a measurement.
{"material": "amorphous Ta₀.₉Be₀.₁O₁.₄₃N₀.₆₁ on 4H-SiC", "family": "amorphous insulators on GaN and silicon carbide", "design": {"channel": "4H-SiC", "host": "Ta", "guest": "Be", "share": 0.1, "nitrogen": 0.3}, "what": "one cell of amorphous Ta₀.₉Be₀.₁O₁.₄₃N₀.₆₁", "formula": "Be3Ta30N20O48", "method": "Quenched from the melt with the learned potential PET-MAD, which also gave the vibrations, and relaxed with its cell in r²SCAN (our DFT code). The gap with vibrations is from one snapshot, so its difference from the gap at rest is noisy. A gap is at Γ. It passes over one filled level for every 20 anions, and up to as many empty ones that are spread over fewer than ten atoms. The optical permittivity is from r²SCAN in VASP.", "check_against_measurements": {"summary": "Barriers for holes were compared with 18 photoemission values from three groups, mostly of simple oxides on GaN. A change of insulator within one group's values was 0.63 eV off, against 1.03 eV for predicting no change, but among the metal oxides alone it was hardly better than predicting no change. Barriers for electrons failed the same check (1.6 eV off, no better than no change), and oxynitrides, the interface's own dipole and the other properties are unchecked.", "properties": {"barrier for holes": {"bar": "missed, with an error in a change of 0.63 eV, where 0.5 was allowed and predicting no change gives 1.03", "least_change_taken_as_resolved": "0.65 eV"}}, "failed": {"barrier for electrons": "an error in a change of 1.63 eV, against a bar of 0.50 and 1.60 for predicting no change"}}, "known_limit": "Against 12 measured cases on GaN and SiC, ten of this method's conduction edges were within about 0.8 eV, as often high as low. MgO's was about 3 eV too low, and that of an oxide of Al and Ti 1.5 eV too high. So a change in the barrier for electrons between insulators was no better than predicting none.", "caveats": ["By our own rule, a cell is partly crystallised if its cations' strongest Bragg peak is over half a perfect crystal's. Glassy ones have 0.15 to 0.4 of it, and some lie between.", "The hybrid's gaps of these glasses can miss those of real films by about 2 eV either way. Silica's is 9.9 eV against a measured 8.9 (Afanas'ev and Stesmans, 2000), and MgO's barriers on GaN are 2.3 eV for holes and 0.1 for electrons, against a measured 1.2 and 2.8 (Supardan and colleagues, 2019)."], "quench_ps": 14.4, "partly_crystallised": false, "density_g_cm3": 7.877, "optical_permittivity_zz": 5.547, "gap_ev": {"r2scan": 2.875, "hse06": 3.693, "dielectric_dependent_pbe0": 3.9, "dielectric_dependent_pbe0_with_vibrations": 3.703}, "cations": {"Be": {"anions_around": 3.667, "median_bond_angstrom": 1.618}, "Ta": {"anions_around": 5.633, "median_bond_angstrom": 1.997}}, "largest_force_left_ev_angstrom": 0.051, "structure_from_learned_potential": {"lattice_angstrom": [[11.073, 0.0, 0.0], [0.0, 11.073, 0.0], [0.0, 0.0, 11.073]], "sites_fractional": [["Be", 0.1646, 0.1697, 0.8726], ["Ta", 0.0528, 0.0936, 0.1114], ["Ta", 0.5725, 0.5546, 0.414], ["N", 0.5101, 0.5095, 0.2709], ["Ta", 0.6734, 0.8719, 0.4639], ["O", 0.7584, 0.4591, 0.9678], ["N", 0.9513, 0.0089, 0.2263], ["Ta", 0.8959, 0.7743, 0.6479], ["O", 0.0196, 0.3777, 0.5662], ["O", 0.5267, 0.965, 0.3882], ["O", 0.0593, 0.7978, 0.2056], ["Ta", 0.3553, 0.5017, 0.6189], ["O", 0.3001, 0.9137, 0.2455], ["N", 0.8366, 0.8122, 0.4917], ["N", 0.7177, 0.7058, 0.0244], ["Ta", 0.3416, 0.4096, 0.9377], ["O", 0.6335, 0.7108, 0.3521], ["Ta", 0.839, 0.5821, 0.0575], ["Be", 0.1053, 0.3618, 0.901], ["Ta", 0.3695, 0.0115, 0.3696], ["O", 0.0552, 0.9266, 0.4246], ["O", 0.8419, 0.7083, 0.2158], ["O", 0.8688, 0.3767, 0.747], ["O", 0.0742, 0.0551, 0.9226], ["O", 0.7156, 0.1576, 0.3238], ["O", 0.0154, 0.8898, 0.6649], ["O", 0.8911, 0.1295, 0.0394], ["O", 0.8423, 0.4575, 0.181], ["Ta", 0.5677, 0.0528, 0.697], ["O", 0.9794, 0.3549, 0.972], ["O", 0.6676, 0.2689, 0.5887], ["Ta", 0.1543, 0.9541, 0.5592], ["Ta", 0.3951, 0.784, 0.6003], ["O", 0.4816, 0.026, 0.0839], ["O", 0.3629, 0.16, 0.2759], ["N", 0.7024, 0.9333, 0.0846], ["Ta", 0.5615, 0.1499, 0.9839], ["Ta", 0.1258, 0.6467, 0.2554], ["O", 0.6472, 0.2693, 0.8557], ["Ta", 0.7146, 0.8639, 0.913], ["O", 0.4167, 0.624, 0.4953], ["N", 0.0809, 0.4832, 0.3385], ["Ta", 0.9355, 0.8463, 0.3241], ["O", 0.871, 0.1857, 0.539], ["O", 0.7057, 0.4392, 0.4219], ["N", 0.4626, 0.1928, 0.689], ["O", 0.0368, 0.5575, 0.1212], ["Ta", 0.5125, 0.6149, 0.8404], ["Ta", 0.2788, 0.1886, 0.65], ["O", 0.1155, 0.2766, 0.779], ["N", 0.186, 0.4938, 0.8933], ["N", 0.6162, 0.0204, 0.8602], ["O", 0.2245, 0.0658, 0.0969], ["O", 0.7707, 0.7807, 0.7562], ["Ta", 0.9806, 0.2308, 0.664], ["O", 0.5088, 0.4387, 0.5574], ["O", 0.9435, 0.6204, 0.9292], ["Ta", 0.7646, 0.2716, 0.4364], ["Ta", 0.1144, 0.6297, 0.9656], ["N", 0.4252, 0.2543, 0.0093], ["N", 0.4093, 0.4136, 0.7762], ["O", 0.2321, 0.6723, 0.0898], ["O", 0.6249, 0.5099, 0.762], ["N", 0.2996, 0.4146, 0.1442], ["O", 0.5703, 0.7763, 0.5632], ["O", 0.3053, 0.8583, 0.4674], ["O", 0.6787, 0.1869, 0.0947], ["Ta", 0.7808, 0.0584, 0.1832], ["N", 0.0981, 0.2453, 0.1804], ["Ta", 0.6809, 0.7825, 0.1812], ["Be", 0.9263, 0.0591, 0.8997], ["O", 0.2758, 0.3455, 0.5852], ["Ta", 0.2029, 0.9195, 0.8435], ["N", 0.2458, 0.8607, 0.6867], ["Ta", 0.9943, 0.3882, 0.2252], ["O", 0.0333, 0.6923, 0.4026], ["O", 0.6815, 0.0042, 0.5761], ["O", 0.9069, 0.3065, 0.3428], ["Ta", 0.052, 0.5312, 0.5103], ["O", 0.9471, 0.6143, 0.6225], ["O", 0.46, 0.9327, 0.6719], ["Ta", 0.3857, 0.8908, 0.0979], ["O", 0.5627, 0.7709, 0.8604], ["N", 0.2946, 0.0816, 0.5133], ["O", 0.2642, 0.0933, 0.8052], ["N", 0.7559, 0.9116, 0.3012], ["O", 0.1985, 0.572, 0.5735], ["N", 0.1002, 0.1115, 0.6231], ["N", 0.3272, 0.8701, 0.9417], ["Ta", 0.3819, 0.5622, 0.1657], ["O", 0.2869, 0.6377, 0.2996], ["N", 0.4411, 0.5514, 0.991], ["Ta", 0.5729, 0.3457, 0.709], ["O", 0.8634, 0.9353, 0.8987], ["O", 0.4966, 0.7673, 0.1469], ["N", 0.3867, 0.6491, 0.7232], ["Ta", 0.8332, 0.3204, 0.8937], ["O", 0.1078, 0.7792, 0.8854], ["O", 0.2058, 0.2722, 0.9676], ["Ta", 0.2881, 0.2343, 0.1368], ["O", 0.891, 0.1615, 0.8052]]}, "structure_after_r2scan": {"lattice_angstrom": [[11.316, 0.077, 0.327], [0.077, 10.684, -0.031], [0.327, -0.031, 11.35]], "sites_fractional": [["Be", 0.17, 0.1641, 0.8571], ["Ta", 0.031, 0.1532, 0.0768], ["Ta", 0.5638, 0.56, 0.4133], ["N", 0.5072, 0.4989, 0.2779], ["Ta", 0.6603, 0.8789, 0.4387], ["O", 0.7594, 0.4272, 0.9783], ["N", 0.9359, 0.0568, 0.2011], ["Ta", 0.8757, 0.8042, 0.6236], ["O", 0.0308, 0.3864, 0.5811], ["O", 0.5212, 0.9679, 0.3671], ["O", 0.0221, 0.793, 0.2445], ["Ta", 0.3578, 0.4951, 0.6301], ["O", 0.2757, 0.8932, 0.2472], ["N", 0.8337, 0.8468, 0.4675], ["N", 0.7262, 0.7137, 0.0082], ["Ta", 0.3469, 0.3927, 0.9436], ["O", 0.6172, 0.7221, 0.3375], ["Ta", 0.8213, 0.5687, 0.0552], ["Be", 0.1106, 0.3501, 0.8985], ["Ta", 0.3614, 0.9997, 0.3552], ["O", 0.0524, 0.9746, 0.4164], ["O", 0.787, 0.6513, 0.2053], ["O", 0.8937, 0.3621, 0.7649], ["O", 0.0758, 0.0482, 0.9044], ["O", 0.7308, 0.1783, 0.318], ["O", 0.0047, 0.897, 0.654], ["O", 0.8542, 0.1401, 0.0203], ["O", 0.8923, 0.4413, 0.1593], ["Ta", 0.5652, 0.0428, 0.6979], ["O", 0.9896, 0.3001, 0.9638], ["O", 0.6851, 0.2835, 0.5827], ["Ta", 0.157, 0.9379, 0.5508], ["Ta", 0.3933, 0.7788, 0.5998], ["O", 0.4442, 0.0059, 0.1264], ["O", 0.334, 0.1577, 0.2792], ["N", 0.6757, 0.9466, 0.07], ["Ta", 0.54, 0.0974, 0.013], ["Ta", 0.1397, 0.682, 0.3174], ["O", 0.6672, 0.2624, 0.8259], ["Ta", 0.7129, 0.867, 0.9057], ["O", 0.3995, 0.6184, 0.4969], ["N", 0.0784, 0.5283, 0.3824], ["Ta", 0.935, 0.92, 0.3204], ["O", 0.8857, 0.1923, 0.5351], ["O", 0.7023, 0.4526, 0.4143], ["N", 0.4708, 0.1883, 0.6774], ["O", 0.0942, 0.5732, 0.1681], ["Ta", 0.5098, 0.6051, 0.8387], ["Ta", 0.2795, 0.1794, 0.6407], ["O", 0.1295, 0.2728, 0.7699], ["N", 0.1907, 0.4846, 0.9186], ["N", 0.6062, 0.0206, 0.8631], ["O", 0.1798, 0.0667, 0.1018], ["O", 0.7469, 0.841, 0.725], ["Ta", 0.9855, 0.2275, 0.6585], ["O", 0.5155, 0.445, 0.5625], ["O", 0.9636, 0.6092, 0.9789], ["Ta", 0.7781, 0.2881, 0.4343], ["Ta", 0.131, 0.6256, 0.0002], ["N", 0.4156, 0.2229, 0.0028], ["N", 0.4112, 0.4108, 0.7802], ["O", 0.2732, 0.6913, 0.0769], ["O", 0.6291, 0.5071, 0.7616], ["N", 0.3083, 0.3985, 0.1404], ["O", 0.5679, 0.7685, 0.5414], ["O", 0.3087, 0.8492, 0.4622], ["O", 0.6445, 0.1905, 0.0996], ["Ta", 0.7609, 0.0755, 0.1681], ["N", 0.1009, 0.2744, 0.1817], ["Ta", 0.672, 0.7814, 0.1679], ["Be", 0.944, 0.0234, 0.8612], ["O", 0.2887, 0.3407, 0.5767], ["Ta", 0.2126, 0.9156, 0.8452], ["N", 0.2393, 0.8545, 0.6826], ["Ta", 0.0204, 0.4196, 0.2482], ["O", 0.1046, 0.7403, 0.4763], ["O", 0.6578, 0.0118, 0.5538], ["O", 0.9219, 0.348, 0.3697], ["Ta", 0.0587, 0.5519, 0.553], ["O", 0.9197, 0.6321, 0.6241], ["O", 0.458, 0.9214, 0.6794], ["Ta", 0.3618, 0.8474, 0.0986], ["O", 0.5721, 0.7584, 0.8633], ["N", 0.2985, 0.0698, 0.5052], ["O", 0.2733, 0.0878, 0.7935], ["N", 0.7512, 0.9165, 0.2739], ["O", 0.1969, 0.5675, 0.6304], ["N", 0.1123, 0.1057, 0.6193], ["N", 0.3391, 0.8912, 0.94], ["Ta", 0.3924, 0.5437, 0.1663], ["O", 0.2965, 0.6358, 0.2896], ["N", 0.4497, 0.532, 0.9913], ["Ta", 0.5793, 0.339, 0.7045], ["O", 0.8716, 0.9101, 0.8964], ["O", 0.5, 0.7519, 0.1384], ["N", 0.3959, 0.6539, 0.7246], ["Ta", 0.8263, 0.2841, 0.8936], ["O", 0.1281, 0.774, 0.9078], ["O", 0.2031, 0.2537, 0.9638], ["Ta", 0.2802, 0.21, 0.1327], ["O", 0.8973, 0.133, 0.7864]]}, "run_times": ["r²SCAN and HSE06 on the channel's crystal in our DFT code (8 atoms): 8 s on 16 vCPUs (Intel Xeon).", "melt, quench and vibrations of the glass with PET-MAD, 6 runs (101 atoms): 1,481 to 1,685 s each on 4 vCPUs (AMD EPYC).", "r²SCAN relaxation of the glass in our DFT code, 6 runs (101 atoms): 166 to 903 s each on 16 vCPUs (Intel Xeon).", "levels of the glass in our DFT code, once with HSE06 and twice with dielectric-dependent PBE0, 6 runs (101 atoms): 319 to 426 s each on 16 vCPUs (Intel Xeon).", "melt and quench of the insulator on the channel with PET-MAD, 10 runs (276 atoms): 1,083 to 1,763 s each on 16 vCPUs (AMD EPYC).", "r²SCAN relaxation of the stack in our DFT code, 10 runs (372 atoms): 235 to 681 s each on 16 vCPUs (Intel Xeon)."]}